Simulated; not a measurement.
{"material": "amorphous Al₄₈Si₄₂Mg₁₀ oxide", "family": "silicate, aluminate and oxynitride glasses", "design": {"Al": 48, "Mg": 10, "Sr": 0, "La": 0, "Y": 0, "Sc": 0, "Ta": 0, "Ti": 0, "nitrogen": 0}, "nominal_atomic_percent": {"Al": 18.05, "Si": 15.79, "Mg": 3.76, "O": 62.41}, "method": "A learned potential (a NEP fitted to r²SCAN) cooled 16 melts of about 399 atoms from 3660 K at 7 K/ps in LAMMPS. Anions were kept from pairing in the melts, and any percentage of N in the name is of the anions. The densities and neighbours are the potential's, at 300 K, over the 16 that stayed amorphous. The mean coordination counts the anions around a cation, which lie within 2.4 Å of Al, 2.7 Å of Mg and 2.1 Å of Si. The neighbours are counted in the same way. The rest are means over small cells, which the potential quenched faster. r²SCAN in the DFT code relaxed the atoms without spin, in a cell whose volume the potential had set, and HSE06 was run on the result. A gap lies between a cell's highest filled and lowest empty levels at Γ, so tail and defect states count. The formation energy is from the elements' crystals and O₂ and N₂ molecules, with no correction. The quench is many orders of magnitude faster than any real melt's, and the glass has no hydrogen or pores, so a deposited film may be denser or lighter. This composition may crystallise or unmix when it is really melted.", "check_against_measurements": {"summary": "This method's density was compared with 56 measurements on bulk silicate, aluminate and oxynitride glasses, of which 23 were new after the potential's last refit. It was 4% low on average and 11% low at worst, in the only glass with Ta, and a change between two glasses was off by 3.7% (root mean square). Only one glass had Ti, and every one with nitrogen also had Mg, Sr, Sc, Y or La. The number density is the same quantity over the known mean mass, so it has the same errors. No deposited film was compared, and nor was any gap, formation energy or coordination number.", "properties": {"density": {"bar": "met", "least_change_taken_as_resolved": "8%"}, "number density": {"bar": "met", "least_change_taken_as_resolved": "8%"}}}, "density_g_per_cm3": {"mean": 2.574, "standard_error": 0.009}, "atoms_per_nm3": {"mean": 76.724, "standard_error": 0.264}, "mean_coordination": {"mean": 4.219, "standard_error": 0.008}, "formation_energy_ev_per_atom": {"mean": -3.005, "standard_error": 0.006}, "r2scan_gap_ev": {"mean": 4.552, "standard_error": 0.119}, "hse06_gap_ev": {"mean": 5.657, "standard_error": 0.122}, "each_glass_density_g_per_cm3": [2.632, 2.546, 2.525, 2.584, 2.537, 2.562, 2.639, 2.57, 2.603, 2.594, 2.566, 2.557, 2.531, 2.609, 2.589, 2.535], "neighbours": {"Al": {"O": {"number": 4.255, "distance_angstrom": 1.804}}, "Mg": {"O": {"number": 4.946, "distance_angstrom": 2.121}}, "Si": {"O": {"number": 4.005, "distance_angstrom": 1.631}}}, "small_cells": {"asked": 6, "relaxed": 6, "with_hse06": 6, "whose_relaxation_ended_early": 0, "with_crystalline_order": 0}, "run_times": ["a learned potential's quench at 7 K/ps in LAMMPS, 4 melts to a run, 4 runs (399 atoms): 2,573 to 4,144 s each on 4 vCPUs (AMD EPYC).", "a learned potential's quench of 6 small cells in LAMMPS (80 atoms): 173 s on 4 vCPUs (AMD EPYC).", "r²SCAN relaxation, 6 runs (77 to 80 atoms): 23 to 47 s each on 16 vCPUs (Intel Xeon).", "r²SCAN single point, 6 runs (77 to 80 atoms): 8 to 18 s each on 16 vCPUs (Intel Xeon).", "HSE06 single point, 6 runs (77 to 80 atoms): 19 to 35 s each on 16 vCPUs (Intel Xeon)."]}